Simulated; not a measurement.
{"formula": "Zr6CrIn2", "space_group": "P-62m", "property": "electric field gradients and quadrupole couplings", "method": {"name": "r²SCAN", "program": "dft", "known_error": "In our tests on 74 crystals, none a known magnet or with a U, 83 quadrupole couplings lay typically 10% from the measured ones, but small ones can be far off, and in four salts with nearly degenerate d orbitals Fe's Mössbauer splittings were mostly 1.6 to 3 times too large."}, "notes": ["The gradients are for atoms at rest. Vzz is the tensor's principal value of largest size. A coupling is the size of eQVzz/h, for the isotope's tabulated quadrupole moment Q (Stone, IAEA, INDC(NDS)-0833, 2021). A site's number counts its element's sites in the structure's order.", "Spin–orbit coupling is left out, which can move the gradients at and beside In. In our tests it moved some heavy elements' by next to nothing, and Bi's in Bi₂Se₃ by over half.", "The remaining notes are on the crystal's structure and ground state.", "r²SCAN puts the magnetic metals Cr, Fe and Co too low in energy beside many of their compounds, so one that has been made can seem unstable, most of all where that element is among its competing phases.", "r²SCAN can give a metal moments that are too large, or that the real one lacks, and can choose the wrong order."], "caution": "Some of these results are doubtful; see the notes after them.", "values": {"sites": {"Zr1": {"Vzz_1e21_V_per_m2": 7.47, "asymmetry": 0.82, "isotope": "91Zr", "quadrupole_coupling_size_MHz": 31.8, "highest_NQR_line_MHz": 8.66}, "Zr2": {"Vzz_1e21_V_per_m2": -1.38, "asymmetry": 0.47, "isotope": "91Zr", "quadrupole_coupling_size_MHz": 5.86, "highest_NQR_line_MHz": 1.69}, "Cr": {"Vzz_1e21_V_per_m2": 5.19, "asymmetry": 0.14, "isotope": "53Cr", "quadrupole_coupling_size_MHz": 18.8, "highest_NQR_line_MHz": 9.43}, "In": {"Vzz_1e21_V_per_m2": 17.3, "asymmetry": 0.01, "Vzz_axis": "along c", "isotope": "115In", "quadrupole_coupling_size_MHz": 323, "highest_NQR_line_MHz": 53.8}}}, "structure": {"cell": {"a": 8.167, "c": 3.475}, "sites": [["Zr", "3f", 0.3798, 0, 0], ["Zr", "3g", 0.7442, 0, 0.5], ["Cr", "1a", 0, 0, 0], ["In", "2d", "1/3", "2/3", 0.5]], "relaxed_in": "r²SCAN", "starting_structure": "a calculated one from the Alexandria database"}, "ground_state": {"method": "r²SCAN", "program": "dft", "energy_above_hull_meV_per_atom": 84, "magnetic_order": "antiferromagnetic"}, "notes_on_the_results": {"notes": ["By Löwdin's projections, In's p orbital along the axis of Vzz holds 0.72 electrons, and the two across it 0.97 each on average. These counts move charge from anions to cations, so they compare only between sites with like neighbours, and to about 0.03 electron. In our tests such counts followed large changes of a gradient, but not always those of about 10%.", "At Zr1, Zr2 and Cr, a coarser mesh of k-points may change the gradient by up to a quarter, or by 0.04 × 10²¹ V/m² where it is small.", "The gradients are those of the magnetic state, whose order, uneven filling of the orbitals or slight distortion can give a site a gradient or an asymmetry that the structure's symmetry forbids. Where it makes a site's atoms differ, the largest is given. Vzz runs from −7.30 to +7.47 at Zr1 and from −1.38 to −0.63 at Zr2. An NQR line leaves out the hyperfine field of that order, which would split it.", "Where the asymmetry is near 1, Vzz's sign and axis say little."]}, "run_times": {"this_property": ["r²SCAN single point with electric field gradients, 2 runs (18 atoms, spin-polarised): 2.3 min (240 k-points) and 3.5 min (576 k-points) on 16 vCPUs (Intel Xeon).", "r²SCAN single point (18 atoms, 240 k-points, spin-polarised): 2.3 min on 16 vCPUs (Intel Xeon).", "Together these used 2.2 vCPU-hours."]}}